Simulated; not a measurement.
{"formula": "InCr2Se4", "space_group": "Fd-3m", "property": "surface energy and work function", "of": {"face": "(1 0 0)", "terminations": ["2 Se, with 2 Cr at 0.15 Å beneath it as cut", "In, with 2 Se at 1.21 Å beneath it as cut"]}, "method": {"name": "r²SCAN on a slab", "program": "dft", "known_error": "In our r²SCAN tests on four faces of Fe and Ni, work functions were 0.25 to 1.0 eV too low, and Fe's mean surface energy matched measurement; other magnets' are untested."}, "notes": ["The slab was started in the crystal's magnetic order, and no other was tried at the face.", "The surface stress is rough: in our test on one face of a metal, it went from 0.8 to 1.9 N/m with the mesh and the thickness.", "The moments are sizes, for each element's outermost atoms, however deep those lie. Each is within a sphere whose radius is about 0.4 of its atom's shortest bond, so a change in that bond at the face changes the value by that alone.", "The cut breaks 6.7 Cr–Se (2.59 Å) and 3.4 In–Se (2.63 Å) bonds per nm², for the two new faces together.", "The slab's two sides differ, so its energy and stress are their means, and any pair of numbers is in the order of the terminations.", "The slab is bare and stoichiometric. A learned potential (PET-OMat) chose its cut and starting positions, from which r²SCAN relaxed it, with its middle held. A reconstruction may have been missed, and no other thickness was tried.", "The remaining notes are on the crystal's structure and ground state.", "Without a U, r²SCAN can turn an insulating sulfide or selenide with moments into a metal, as r²SCAN did GaV₄S₈ in our tests, though most such metals had no gap in HSE06 either.", "r²SCAN can give a metal moments that are too large, or that the real one lacks, and can choose the wrong order."], "structure": {"origin_choice": 2, "cell": {"a": 10.925}, "sites": [["In", "8a", 0.125, 0.125, 0.125], ["Cr", "16d", 0.5, 0.5, 0.5], ["Se", "32e", 0.2641, 0.2641, 0.2641]], "relaxed_in": "r²SCAN", "starting_structure": "a calculated one from the Open Quantum Materials Database", "slab": {"atoms": 28, "thickness_A": 10.9, "surface_cell": {"a": 7.72, "b": 7.72, "gamma": 90.0}}}, "values": {"mean_surface_energy_J_per_m2": 0.45, "work_function_eV": [5.01, 4.28], "mean_tensile_surface_stress_averaged_over_directions_N_per_m": 1.8, "outer_atoms_move_out_from_slab_middle_A": [{"Se": 0.02}, {"In": 0.36}], "moment_within_spheres_of_topmost_atoms_μB": [{"Cr": 3.02}, {"Cr": 3.27}], "their_moment_within_spheres_in_the_crystal_μB": [{"Cr": 3.25}, {"Cr": 3.25}]}, "ground_state": {"method": "r²SCAN", "program": "dft", "energy_above_hull_meV_per_atom": 12, "magnetic_order": "ferromagnetic"}, "notes_on_the_results": {"notes": ["Another cut of this face gives 0.45 J/m², as the mean of its two sides."]}, "run_times": {"this_property": ["The learned potential PET-OMat, first guess at the structure, which DFT may not use (14 atoms): 6 s on 4 vCPUs (AMD EPYC).", "The learned potential PET-OMat, screening and relaxations of candidate slabs, 3 runs (at most 96 atoms): from 64 s (1 face) to 3.3 min (7 faces) on 16 vCPUs, summing to 5.6 min.", "r²SCAN relaxation in a fixed cell, 5 runs (spin-polarised, cell with vacuum): from 37 s (28 atoms, 25 k-points, 5 steps) to 16 min (56 atoms, 15 k-points, 7 steps) on 16 vCPUs, summing to 27 min.", "r²SCAN single point, 10 runs (spin-polarised): from 41 s (14 atoms, 539 k-points) to 6.5 min (56 atoms, 49 k-points, cell with vacuum) on 16 vCPUs, summing to 31 min.", "Together these used 17 vCPU-hours.", "These runs were for 5 cuts of its faces together."]}}